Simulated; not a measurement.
{"formula": "BaSb2O4", "space_group": "C2/m", "property": "vacancy", "of": {"defect": "Sb vacancy", "charge": 0}, "method": {"name": "r²SCAN+rVV10 supercell, relaxed in a fixed cell", "program": "dft", "known_error": "In 25 pure metals the vacancy's energy was 0.3 eV from the measured one on average and up to 1.1 eV off, and five vacancies other than O's in compounds with a gap were 0.2 to 1.1 eV too low; no alloy or metallic compound was checked, and of magnetic compounds only two oxides, whose O vacancies were 0.3 and 0.9 eV too high."}, "notes": ["Only the neutral defect was calculated, though in a crystal with a gap a charged one may cost less.", "An element's sites are numbered in the order in which the structure lists them.", "The values leave out spin–orbit coupling.", "The remaining notes are on the crystal's structure and ground state.", "The gap in r²SCAN+rVV10 is typically 20 to 30% too narrow, by our tests."], "values": {"formation_energy_with_its_atom_put_in_its_element_eV": null, "element_as": null, "change_of_net_moment_muB": null}, "structure": {"cell": {"a": 19.616, "b": 4.231, "c": 7, "beta": 95.86}, "sites": [["Ba", "4i", 0.2485, 0, 0.2486], ["Sb", "4i", 0.0901, 0, 0.7978], ["Sb", "4i", 0.4104, 0, 0.5788], ["O", "4i", 0.0959, 0, 0.5105], ["O", "4i", 0.185, 0, 0.8947], ["O", "4i", 0.3153, 0, 0.6173], ["O", "4i", 0.398, 0, 0.2879]], "relaxed_in": "r²SCAN+rVV10", "starting_structure": "a guess, made by putting other elements into another crystal's structure, and relaxing or resizing it with learned potentials"}, "ground_state": {"method": "r²SCAN+rVV10", "program": "dft", "energy_above_hull_meV_per_atom": 7, "magnetic_order": "none"}, "notes_on_the_results": {"notes": ["Its energy isn't settled. Of the 56 atoms over 5.2 Å away, it moves 1 by more than the 0.5 Å that is allowed. The largest such move is O's 0.62 Å, so the supercell may be too small for it, or the crystal unstable. With the atom put back, the supercell doesn't return to the crystal's state, but stays 0.83 eV above it. In a supercell of 84 atoms that repeats every 12.7 Å, the calculation gave 4.98 eV for the vacancy on Sb1, against rhombohedral Sb (space group R-3m). Relaxed again without the vacancy, the supercell stays 0.83 eV above the undistorted crystal, so the vacancy is set against the undistorted one, with only 0.05 eV taken off for that. The cell's net moment changed by 1.00 μB. A lone vacancy's energy in this crystal may be very different, so nothing here counts as a value. A learned potential (PET-OMat) gave DFT its first guess. 12 further starting structures for DFT had a new bond between two of the vacancy's anions, or one anion moved into the empty site. One of the second kind gave the lowest form."]}, "run_times": {"this_property": ["The learned potential PET-OMat, relaxations of a supercell with a vacancy (83 atoms, 2 defect positions): 96 s on 16 vCPUs (Intel Xeon).", "r²SCAN+rVV10 relaxation in a fixed cell, 35 runs (4 k-points): from 41 s (83 atoms, spin-polarised, 8 steps) to 4.3 min (83 atoms, spin-polarised, 14 steps) on 16 vCPUs, summing to 68 min.", "r²SCAN+rVV10 single point, 37 runs: from 12 s (14 atoms, 96 k-points) to 4.5 min (83 atoms, 16 k-points, spin-polarised) on 16 vCPUs, summing to 38 min.", "r²SCAN+rVV10 single point (14 atoms, 24 k-points): 12 s on 4 vCPUs (Intel Xeon).", "Together these used 29 vCPU-hours.", "Its runs, timed or not, include those on the perfect crystal, but not any shared ones behind its element's energy."]}}